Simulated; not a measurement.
{"formula": "K2PrNdSe4", "space_group": "P2/m", "property": "electric field gradients and quadrupole couplings", "method": {"name": "r²SCAN+rVV10", "program": "our DFT code", "known_error": "In our tests on 74 crystals, 83 quadrupole couplings of various elements lay typically 10% from the measured ones, and within 25% four times in five, though small ones can be far off."}, "notes": ["The gradients are for atoms at rest. Vzz is the tensor's principal value of largest size. A coupling is the size of eQVzz/h, for the isotope's tabulated quadrupole moment Q (Stone, IAEA, INDC(NDS)-0833, 2021). A site's number counts its element's sites in the structure's order.", "Any hyperfine field from the 4f moments of Pr and Nd is left out.", "The remaining notes are on the crystal's structure and ground state.", "Pr and Nd are calculated as trivalent, with their 4f electrons held in the core, so those moments and levels are left out. Their PAW files are pslibrary's, regenerated with an added f projector that was set by agreement with VASP.", "The gap in r²SCAN+rVV10 is usually too narrow, but the 4f levels that are left out, above all Pr's and Tb's, can really lie inside a wide gap, and make the real one narrower still."], "caution": "Some of these results are doubtful; see the notes after them.", "values": {"sites": {"K1": {"Vzz_1e21_V_per_m2": -1.0, "asymmetry": 0.02, "Vzz_axis": "at 49° to its shortest bond (to Se)", "isotope": "39K", "quadrupole_coupling_size_MHz": 1.45, "highest_NQR_line_MHz": 0.727}, "K2": {"Vzz_1e21_V_per_m2": -1.04, "asymmetry": 0.06, "Vzz_axis": "at 49° to its shortest bond (to Se)", "isotope": "39K", "quadrupole_coupling_size_MHz": 1.52, "highest_NQR_line_MHz": 0.758}, "Pr": {"Vzz_1e21_V_per_m2": null}, "Nd": {"Vzz_1e21_V_per_m2": null}, "Se1": {"Vzz_1e21_V_per_m2": 0.37, "asymmetry": 0.95}, "Se2": {"Vzz_1e21_V_per_m2": -0.34, "asymmetry": 0.16}}}, "structure": {"cell": {"a": 7.498, "b": 4.329, "c": 7.975, "beta": 108.29}, "sites": [["K", "1a", 0, 0, 0], ["K", "1e", 0.5, 0.5, 0], ["Pr", "1f", 0, 0.5, 0.5], ["Nd", "1g", 0.5, 0, 0.5], ["Se", "2m", 0.2405, 0, 0.7157], ["Se", "2n", 0.2633, 0.5, 0.2852]], "relaxed_in": "r²SCAN+rVV10", "starting_structure": "a calculated one from the Alexandria database"}, "ground_state": {"method": "r²SCAN+rVV10", "program": "our DFT code", "energy_above_hull_meV_per_atom": 0, "magnetic_order_without_4f_moments": "none"}, "notes_on_the_results": {"notes": ["In 10²¹ V/m², Vzz comes out as +2.54 (asymmetry 0.12) at Pr and +2.34 (asymmetry 0.07) at Nd. That isn't given as a value, since the 4f electrons are frozen as a round shell, which leaves out their own gradient.", "Where the asymmetry is near 1, Vzz's sign and axis say little."]}, "run_times": {"this_property": ["Our DFT code, r²SCAN+rVV10 single point with electric field gradients (8 atoms, 168 k-points): 28 s on 4 vCPUs (Intel Xeon)."]}}